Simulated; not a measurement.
{"formula": "SrPd3CuB", "space_group": "P6/mmm", "property": "relaxed structure and formation energy", "method": {"name": "r²SCAN", "program": "dft", "known_error": "On alloys and other crystals with few anions or none in our tests, it missed measured formation enthalpies by 0.05 eV per atom and volumes by 1.5% on average. Its competing phases and elements may have used any of our builds. Put on one zero, their energies agreed within 0.13 meV per atom in nine of ten, but about one magnetic run in fifty ended in another state."}, "notes": ["A learned potential took the relaxation's first steps, and DFT finished it. No distortion of lower symmetry was looked for, except any that an order of spins or orbitals brings, so the crystal may be unstable against one.", "The hull is built from a list of measured and predicted phases of these elements, in the same method. Most of those were relaxed by a learned potential and then loosely by DFT, which in a few left the potential's cell as it was.", "In our tests the cohesive energies of 22 transition metals missed by 0.4 eV per atom on average, and a compound carries its elements' errors in proportion.", "The states at the Fermi level are averaged over about 0.1 eV.", "A label such as Sr1 counts that element's sites, in the structure's order.", "Our list of phases has no other structure of this formula, so none was compared."], "structure": {"cell": {"a": 5.558, "c": 7.2}, "sites": [["Sr", "1a", 0, 0, 0], ["Sr", "1b", 0, 0, 0.5], ["Pd", "6i", 0.5, 0, 0.2956], ["Cu", "2c", "1/3", "2/3", 0], ["B", "2d", "1/3", "2/3", 0.5]], "relaxed_in": "r²SCAN", "before_relaxation": {"source": "a calculated one, made by putting other elements into a structure from the Materials Project or the Crystallography Open Database and relaxing it with the learned potential PET-OMat", "space_group": "P6/mmm", "cell": {"a": 5.609, "c": 7.218}, "sites": [["Sr", "1a", 0, 0, 0], ["Sr", "1b", 0, 0, 0.5], ["Pd", "6i", 0.5, 0, 0.2961], ["Cu", "2c", "1/3", "2/3", 0], ["B", "2d", "1/3", "2/3", 0.5]]}}, "values": {"formation_energy_eV_per_atom": -0.495, "energy_above_hull_meV_per_atom": 0, "cohesive_energy_eV_per_atom": 4.52, "band_gap_eV": 0.0, "states_at_fermi_level_per_eV_per_atom": 0.23, "unenhanced_sommerfeld_coefficient_mJ_per_K2_per_mol_of_atoms": 0.54, "density_g_per_cm3": 8.3, "volume_Å3_per_atom": 16.06, "magnetic_order": "none", "dimensions_of_bonding": 3, "is_polar": false, "nearest_neighbours_Å": {"Pd–B": 2.18, "Pd–Cu": 2.67, "Sr–Pd": 3.14, "Sr–Cu": 3.21}, "neighbours": {"Sr1": "6 Cu at 3.21 Å, 12 Pd at 3.50 Å and 2 Sr at 3.60 Å", "Sr2": "12 Pd at 3.14 Å, 6 B at 3.21 Å and 2 Sr at 3.60 Å", "Pd": "2 B at 2.18 Å (95° apart), 2 Cu at 2.67 Å, 5 Pd (4 at 2.78 and 1 at 2.94 Å) and 4 Sr (2 at 3.14 and 2 at 3.50 Å)", "Cu": "6 Pd at 2.67 Å, 3 Cu at 3.21 Å and 3 Sr at 3.21 Å", "B": "6 Pd at 2.18 Å and 3 Sr at 3.21 Å"}, "lowest_mixture_of_other_formulas": [{"formula": "SrPd4B", "space_group": "Pnma", "share_of_atoms": 0.486, "formation_energy_eV_per_atom": -0.554, "structure_is_from": "the Materials Project"}, {"formula": "Sr2Pd5Cu5", "space_group": "Pmmm", "share_of_atoms": 0.4, "formation_energy_eV_per_atom": -0.372, "structure_is_by_analogy": true}, {"formula": "SrB6", "space_group": "Pm-3m", "share_of_atoms": 0.1, "formation_energy_eV_per_atom": -0.527, "structure_is_from": "the Materials Project"}, {"formula": "SrPd2", "space_group": "Fd-3m", "share_of_atoms": 0.014, "formation_energy_eV_per_atom": -0.661, "structure_is_from": "the Materials Project"}], "energy_above_that_mixture_meV_per_atom": -14}, "notes_on_the_results": {"notes": ["The formation energy is relative to fcc Sr (ferromagnetic in r²SCAN, unlike the real metal; the moments lower that metal by about 8 meV per Sr atom), fcc Pd (ferromagnetic in r²SCAN, unlike the real metal; the moments lower that metal by about 10 meV per Pd atom), fcc Cu and α-rhombohedral B.", "No lower state came from starting with parallel spins.", "Its electrons could fill whole bands, but these overlap the next by at least 1.70 eV."]}, "run_times": {"relaxation_and_ground_state": ["The learned potential PET-MAD, first guess at the structure, which DFT may not use (12 atoms): 13 s on 4 vCPUs (AMD EPYC).", "r²SCAN single point, 5 runs (12 atoms): from 10 s (245 k-points, light settings) to 20 s (567 k-points) on 4 vCPUs (AMD EPYC), summing to 75 s.", "r²SCAN relaxation (12 atoms, 294 k-points, 5 steps): 10 s on 16 vCPUs (AMD EPYC).", "r²SCAN single point with band energies (12 atoms, 294 k-points, bands at 109 k-points): 12 s on 16 vCPUs (AMD EPYC).", "Together these used 12 vCPU-minutes."]}}